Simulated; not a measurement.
{"material": "I4₁/amd Sn(100) on I4/mmm VNi₃(101)", "family": "joints between two conductors", "design": {"substrate": "VNi3", "film": "Sn", "fit": 1}, "method": "One abrupt interface between two stoichiometric slabs in vacuum, at 0 K, with the film strained to the substrate. Indices are on the axes of each space group's standard setting. Each crystal was relaxed beforehand in r²SCAN+rVV10 in VASP. The learned potential PET-MAD ranked its faces and endings, and with D3 chose the arrangement, and but for magnetic metals and some other magnets set the film's thinning and inner displacements and each slab's far face, which DFT holds as they are. r²SCAN+rVV10 in our DFT code (PAW, 480 eV, dipole correction) relaxed up to 6 Å on each side of the interface, and the same atoms of each slab alone, for up to three pairs of endings. The values are those of the pair with the highest work of separation less the cost of its two cuts, which is the potential's less what the bare slabs gain in DFT.", "check_against_measurements": {"summary": "The works were compared with published values for 30 pairs. The 6 pairs of solid elements, whose values rest on estimated surface energies, were 0.27 J/m² off (root mean square), but the 24 of a metal on a carbide, nitride or boride, mostly measured as liquid drops and then raised by 28% (the median by which the solid metals' calculated surface energies exceed their liquids' measured surface tensions), were 1.3 J/m² too high on average, and their differences hardly beat predicting none (1.15 against 1.26 J/m²). The work functions of 41 faces, nearly all of elements, were 0.31 eV off, and 0.11 eV too low on average. Works between other compounds, and the distance, are unchecked. About a fifth of the library was added after this comparison: most of its magnets, ordered alloys and semimetals, every crystal of over 24 atoms, and those with Pr, Nd or a noble gas.", "properties": {"work of separation": {"bar": "missed, with an error in a change of 1.18 J/m², against a bar of 0.45 and 1.44 for predicting no change", "least_change_taken_as_resolved": "1.45 J/m²"}, "contact potential": {"bar": "missed, with an error in a change of 0.41 eV, against a bar of 0.30 and 0.82 for predicting no change", "least_change_taken_as_resolved": "0.45 eV"}}}, "warnings": ["Nothing tests how far the two crystals would react in time, or whether this interface could be grown. Other faces, endings or oxygen contents can give very different values."], "substrate": {"formula": "VNi3", "space_group": "I4/mmm", "lattice_lengths_A": [3.484, 3.484, 7.109], "face": "(101)", "cells_in_the_ending": 1, "outer_planes_before_relaxing": "Ni, Ni at 0.8 Å, V at 1.6 Å, Ni at 2.3 Å", "on_the_relaxed_bare_face": "each element's outermost atom lies at a depth of 0.0 Å for Ni and 1.4 Å for V", "bare_work_function_eV": 4.65}, "film": {"formula": "Sn", "space_group": "I4_1/amd", "lattice_lengths_A": [5.836, 5.836, 3.185], "face": "(100)", "cells_in_the_ending": 1, "outer_planes_before_relaxing": "Sn₂, Sn₂ at 2.9 Å", "note": "The lattice lengths are the unstrained crystal's, and the bare levels the strained film's.", "bare_work_function_eV": 4.17}, "fit": "3 cells of Sn(100) on 4 of VNi₃(101), with [011] along [1-3-1], in 55.2 Å² and 88 atoms; the film is strained by +0.4% and −1.4% in the plane and +0.6% along its normal", "values": {"work_of_separation_J_per_m2": 3.44, "shortest_distance_across_A": 2.41, "contact_potential_eV": -0.48}, "standard_errors": {"work_of_separation_J_per_m2": 0.03, "contact_potential_eV": 0.06, "shortest_distance_across_A": 0.01}, "definitions": {"work_of_separation_J_per_m2": "The energy to part the interface into two relaxed slabs, with the film still strained.", "shortest_distance_across_A": "The shortest distance between an atom of the substrate and one of the film.", "contact_potential_eV": "The film's work function less the substrate's, on the bare faces that join.", "standard_errors": "Rough allowances for tied endings, a field in a slab, charge in r²SCAN's bands or a semimetal's gap on the k-mesh. They aren't statistical, and leave out the method's own error."}, "search": ["the learned potential PET-MAD, with D3's dispersion, relaxed 30 placings of 3 pairs of endings, and has a work of separation of 3.38 J/m² for this one", "VNi₃ ends, before relaxing and in one cell of its face, in Ni, Ni at 0.8 Å, V at 1.6 Å, Ni at 2.3 Å", "Sn ends, before relaxing and in one cell of its face, in Sn₂, Sn₂ at 2.9 Å"], "other_endings": ["in the same DFT with VNi₃ ending in Ni, V at 0.8 Å, Ni at 1.6 Å, Ni at 2.3 Å, which ranks 0.05 J/m² behind: contact potential −0.60 eV and work of separation 3.39 J/m², with a bare work function of 4.76 eV for VNi₃ and Sn–Ni nearest across (its joined cell's furthest atom, of Sn, moved 1.25 Å; less sure, for a rearranged joined cell and a slab that may have changed form)", "in the same DFT with VNi₃ ending in V, Ni at 0.8 Å, Ni at 1.6 Å, Ni at 2.3 Å, which ranks 0.59 J/m² behind: contact potential +0.52 eV and work of separation 2.93 J/m², with a bare work function of 3.65 eV for VNi₃ and Sn–Ni nearest across (its joined cell's furthest atom, of Sn, moved 1.45 Å; less sure, for a rearranged joined cell)", "another pair of endings ties with the first, in this ranking or in the potential's alone, so its values could have come first"], "bonding": "shortest distance across 2.41 Å (Sn–Ni, the film's atom first); contacts within 1.17 times their covalent radii and 0.7 Å of both atoms' shortest: Sn–Ni 41.7 per nm² at 2.41–3.00 Å, Sn–V 5.4 per nm² at 2.92–3.01 Å", "structure": {"cell_A": [[5.226, 3.959, 0.0], [-3.484, 7.917, 0.0], [0.0, 0.0, 35.84]], "symbols": "Ni V Ni Ni Ni V Ni Ni Ni V Ni Ni Ni V Ni Ni Ni V Ni Ni Ni V Ni Ni Ni V Ni Ni Ni V Ni Ni Ni V Ni Ni Ni V Ni Ni Ni V Ni Ni Ni V Ni Ni Ni V Ni Ni Ni V Ni Ni Ni V Ni Ni Ni V Ni Ni Sn Sn Sn Sn Sn Sn Sn Sn Sn Sn Sn Sn Sn Sn Sn Sn Sn Sn Sn Sn Sn Sn Sn Sn", "substrate_atoms": 64, "positions_from_the_learned_potential_A": [[-0.0, 7.28, 6.94], [1.74, 5.75, 7.67], [-0.0, 4.18, 8.37], [0.0, 6.52, 9.19], [1.74, 4.93, 9.96], [1.74, 7.3, 10.76], [-0.0, 5.69, 11.52], [1.74, 4.08, 12.29], [1.74, 6.45, 13.07], [0.01, 4.82, 13.87], [0.01, 7.19, 14.61], [1.73, 5.58, 15.44], [0.0, 3.98, 16.25], [-0.04, 6.36, 16.91], [1.76, 4.77, 17.86], [1.48, 7.2, 18.51], [1.74, 11.23, 6.94], [-1.74, 5.75, 7.67], [1.74, 8.14, 8.37], [1.74, 10.48, 9.19], [-1.74, 4.93, 9.96], [-1.74, 7.3, 10.76], [1.74, 9.65, 11.52], [-1.74, 4.08, 12.29], [-1.74, 6.45, 13.07], [1.74, 8.8, 13.85], [1.74, 11.16, 14.62], [-1.74, 5.57, 15.39], [1.72, 7.96, 16.17], [1.76, 10.32, 16.89], [-1.77, 4.73, 17.75], [-1.74, 7.15, 18.45], [1.74, 3.32, 6.94], [-0.0, 9.71, 7.67], [-1.74, 8.14, 8.37], [1.74, 2.56, 9.19], [0.0, 8.89, 9.96], [3.48, 3.34, 10.76], [1.74, 1.73, 11.52], [-0.0, 8.04, 12.29], [-0.0, 10.41, 13.07], [-1.74, 8.81, 13.83], [1.74, 3.24, 14.65], [-0.0, 9.57, 15.39], [-1.71, 7.98, 16.12], [1.78, 2.45, 17.04], [-0.04, 8.84, 17.7], [3.75, 3.29, 18.52], [3.48, 7.28, 6.94], [-0.0, 1.79, 7.67], [3.48, 4.18, 8.37], [3.48, 6.52, 9.19], [0.0, 0.98, 9.96], [-0.0, 3.34, 10.76], [3.48, 5.69, 11.52], [0.0, 0.13, 12.29], [0.0, 2.49, 13.07], [3.48, 4.84, 13.85], [3.48, 7.19, 14.66], [0.0, 1.66, 15.36], [3.47, 4.02, 16.18], [3.44, 6.35, 17.02], [0.06, 0.86, 17.55], [-0.04, 3.03, 18.64], [-0.52, 7.82, 28.9], [0.23, 4.3, 28.88], [-0.36, 4.58, 25.96], [0.03, 7.56, 25.97], [-0.72, 7.85, 23.18], [0.12, 4.42, 22.87], [-0.12, 5.3, 19.7], [-0.36, 8.12, 20.34], [0.06, 1.22, 28.9], [2.55, 9.58, 28.88], [1.96, 9.86, 25.96], [0.61, 0.96, 25.97], [-0.05, 1.29, 23.03], [2.44, 9.57, 22.85], [1.96, 9.54, 19.73], [0.25, 0.76, 20.07], [2.38, 6.5, 28.9], [3.13, 2.98, 28.88], [2.54, 3.26, 25.96], [2.93, 6.24, 25.97], [2.29, 6.53, 23.01], [3.14, 2.99, 23.1], [2.03, 3.2, 20.28], [3.06, 6.21, 20.03]], "relaxed_positions_A": [[-0.0, 7.28, 6.94], [1.74, 5.75, 7.67], [-0.0, 4.18, 8.37], [0.0, 6.52, 9.19], [1.74, 4.93, 9.96], [1.74, 7.3, 10.76], [-0.0, 5.69, 11.52], [1.74, 4.08, 12.29], [1.74, 6.45, 13.07], [0.0, 4.83, 13.87], [0.01, 7.2, 14.62], [1.73, 5.59, 15.44], [-0.0, 4.0, 16.26], [-0.04, 6.39, 16.91], [1.76, 4.79, 17.84], [1.5, 7.2, 18.54], [1.74, 11.23, 6.94], [-1.74, 5.75, 7.67], [1.74, 8.14, 8.37], [1.74, 10.48, 9.19], [-1.74, 4.93, 9.96], [-1.74, 7.3, 10.76], [1.74, 9.65, 11.52], [-1.74, 4.08, 12.29], [-1.74, 6.45, 13.07], [1.74, 8.81, 13.85], [1.74, 11.17, 14.63], [-1.74, 5.58, 15.4], [1.73, 7.97, 16.2], [1.76, 10.35, 16.91], [-1.77, 4.74, 17.77], [-1.74, 7.16, 18.49], [1.74, 3.32, 6.94], [-0.0, 9.71, 7.67], [-1.74, 8.14, 8.37], [1.74, 2.56, 9.19], [0.0, 8.89, 9.96], [3.48, 3.34, 10.76], [1.74, 1.73, 11.52], [0.0, 8.04, 12.29], [0.0, 10.41, 13.07], [-1.74, 8.82, 13.84], [1.74, 3.25, 14.66], [0.0, 9.57, 15.4], [-1.71, 7.99, 16.14], [1.79, 2.46, 17.05], [-0.03, 8.87, 17.75], [3.74, 3.34, 18.57], [3.48, 7.28, 6.94], [-0.0, 1.79, 7.67], [3.48, 4.18, 8.37], [3.48, 6.52, 9.19], [0.0, 0.98, 9.96], [-0.0, 3.34, 10.76], [3.48, 5.69, 11.52], [0.0, 0.13, 12.29], [0.0, 2.49, 13.07], [3.48, 4.86, 13.86], [3.48, 7.2, 14.67], [0.0, 1.67, 15.37], [3.47, 4.03, 16.19], [3.45, 6.35, 17.03], [0.07, 0.88, 17.59], [-0.03, 3.03, 18.65], [-0.47, 7.75, 28.97], [0.28, 4.22, 28.95], [-0.31, 4.51, 26.03], [0.08, 7.48, 26.04], [-0.73, 7.82, 23.24], [0.14, 4.34, 23.0], [-0.1, 5.3, 19.68], [-0.32, 8.04, 20.41], [0.11, 1.15, 28.97], [2.6, 9.5, 28.95], [2.02, 9.79, 26.03], [0.66, 0.88, 26.04], [-0.07, 1.24, 23.07], [2.5, 9.49, 22.82], [1.92, 9.56, 19.71], [0.32, 0.78, 20.12], [2.44, 6.43, 28.97], [3.18, 2.9, 28.95], [2.6, 3.19, 26.03], [2.99, 6.16, 26.04], [2.3, 6.46, 23.01], [3.19, 2.93, 23.15], [2.05, 3.15, 20.34], [3.07, 6.1, 20.01]], "largest_force_eV_per_A": 0.027}, "run_times": ["structure search with the learned potential PET-MAD and D3 (88 atoms): 165 s on 16 vCPUs (AMD EPYC).", "r²SCAN+rVV10 relaxation of a slab in our DFT code, 7 runs (24 to 88 atoms): 43 to 273 s each on 16 vCPUs (AMD EPYC, Intel Xeon).", "r²SCAN+rVV10 single point of a slab in our DFT code, 7 runs (24 to 88 atoms): 32 to 229 s each on 16 vCPUs (AMD EPYC)."]}